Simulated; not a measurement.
{"formula": "Rb2MgPa2Te6", "space_group": "C2/m", "property": "orbital make-up of the electronic states", "method": {"name": "r²SCAN+rVV10, with Löwdin's projections of the states", "program": "our DFT code", "known_error": "In our tests on 61 crystals, our DFT code and VASP agreed within 0.05 eV on a centre and 1 point on a share nine times in ten, but another choice of orbitals often changes a share by 10 to 60% of itself, and typically moves a centre by 0.1 eV, or by 0.3 for an early metal's d and 0.7 for a metal's p."}, "notes": ["Our DFT code projects the states on free atoms' orbitals, made orthogonal by Löwdin's method, and our own script averages over energy, so counts and shares are approximate.", "A shell's centre is the mean energy of the middle 80% of its filled states, over all its element's atoms, and its marks are the means around their 10% and 90% points. Its count includes its share of the bonds, so a formally empty shell has one too.", "Energies are from the valence-band top, and states are counted down to −12 eV, or −17 for Rb 4p, Pa 6d, Te 5s and Te 5p. A shell may have gaps between its marks, so its centre is a mean and needn't be a level. Weight in a distant band can pull a mark far out, and the centre too.", "In reality the 5f states of Pa are much changed by spin–orbit coupling and by correlation, which are left out, so their figures are only a rough guide.", "The shares of the highest filled and the lowest empty state are means over any states that are degenerate with them. Those within 0.3 eV can differ, since a flatter band nearby can outweigh that state.", "The rest of the states lies in shells that aren't named, such as most elements' outer s, or in no orbital, as between the atoms. Most metals' empty p shells aren't projected on, so their neighbours' counts and shares take in part of that weight.", "The d shell of Pa is wide enough to take in part of the neighbours' states, so its weight in the filled states can be too high.", "These states are calculated without spin–orbit coupling, which would split Rb 4p and Te 5p.", "The remaining notes are on the crystal's structure and ground state.", "Few compounds of Pa have been made, so a missing competing phase is likelier than usual.", "A partly filled 5f shell has several states in r²SCAN, and a calculation can end in one that is up to 0.1 eV per atom above the lowest, with another gap and another ranking of the magnetic orders.", "With moments on an open 5f shell, the gap in r²SCAN+rVV10 was typically one to two thirds of HSE06's in our tests, both without spin–orbit coupling, which may narrow them.", "With spin–orbit coupling a gap in r²SCAN+rVV10 is usually too narrow, so it needn't be nearer the real one than the gap without.", "r²SCAN+rVV10 can choose the wrong magnetic order, or give one to a crystal that really has none."], "caution": "The crystal's structure or ground state is in some doubt; see the notes after the results.", "structure": {"cell": {"a": 7.663, "b": 13.233, "c": 8.99, "beta": 106.71}, "sites": [["Rb", "4g", 0, 0.1681, 0], ["Mg", "2c", 0, 0, 0.5], ["Pa", "4h", 0, 0.3327, 0.5], ["Te", "4i", 0.2625, 0, 0.301], ["Te", "8j", 0.2326, 0.1627, 0.6999]], "relaxed_in": "r²SCAN+rVV10", "starting_structure": "a calculated one from the Alexandria database"}, "values": {"filled_shells": {"Rb 4p": {"electrons_per_atom": 6.0, "centre_eV": -11.89, "lower_mark_eV": -12.0, "upper_mark_eV": -11.5}, "Pa 6d": {"electrons_per_atom": 2.5, "centre_eV": null, "lower_mark_eV": null, "upper_mark_eV": -1.8}, "Pa 5f": {"electrons_per_atom": 1.8, "centre_eV": -0.68, "lower_mark_eV": -2.3, "upper_mark_eV": 0.0}, "Te 5s": {"electrons_per_atom": 1.7, "centre_eV": -10.73, "lower_mark_eV": -11.4, "upper_mark_eV": -9.8}, "Te 5p": {"electrons_per_atom": 4.7, "centre_eV": -2.33, "lower_mark_eV": -3.6, "upper_mark_eV": -1.4}}, "shares_within_0.3_eV_of_the_valence_band_top_percent": {"Pa 5f": 99}, "shares_within_0.3_eV_of_the_conduction_band_bottom_percent": {"Pa 5f": 76, "Pa 6d": 13, "Te 5p": 6, "Te 5s": 1, "the rest": 4}, "shares_of_the_highest_filled_state_percent": {"Pa 5f": 100}, "shares_of_the_lowest_empty_state_percent": {"Pa 5f": 42, "Pa 6d": 41, "Te 5p": 4, "the rest": 12}}, "ground_state": {"method": "r²SCAN+rVV10", "program": "our DFT code", "energy_above_hull_meV_per_atom": 30, "magnetic_order": "antiferromagnetic"}, "notes_on_the_results": {"notes": ["Part of Pa 6d lies far down, among the s bands, which pull its lower mark down to −10.8 eV, and can pull its centre too, which comes out at −3.69 eV, so neither is given as a value.", "The highest energy at which Rb 4p holds most of the states is −11.76 eV, and the next band begins 0.15 eV above that.", "The remaining notes are on the crystal's structure and ground state.", "The ground state's moments on protactinium are the spins alone, without the orbital moments that spin–orbit coupling brings. The real moments on protactinium, and their order, may be quite different, or they may vanish."]}, "run_times": {"this_property": ["Our DFT code, r²SCAN+rVV10 single point with density of states, 2 runs (11 atoms, 567-point k-mesh for the density of states, spin-polarised): 8.4 min (245 k-points) and 21 min (100 k-points) on 16 vCPUs (Intel Xeon)."]}}